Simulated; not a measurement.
{"formula": "NaCuZrTe3", "space_group": "Pnma", "property": "band gap", "method": {"name": "HSE06, without phonons or spin–orbit coupling, but for the values that name the coupling", "program": "dft", "known_error": "In our tests on nine compounds of Cu with an early transition metal, HSE06 was usually too wide, by 0.3 eV on average, and in two such oxides of Ag it was within 0.25."}, "notes": ["The change that spin–orbit coupling makes to the gap is from HSE06 made self-consistent with it."], "caution": "Some of these results are doubtful; see the notes after them.", "structure": {"cell": {"a": 14.403, "b": 4.078, "c": 11.009}, "sites": [["Na", "4c", 0.2256, 0.25, 0.0506], ["Cu", "4c", 0.4928, 0.25, 0.5915], ["Zr", "4c", 0.0093, 0.25, 0.318], ["Te", "4c", 0.1053, 0.25, 0.5623], ["Te", "4c", 0.3584, 0.25, 0.7509], ["Te", "4c", 0.3922, 0.25, 0.386]], "relaxed_in": "r²SCAN+rVV10", "starting_structure": "a calculated one from the Materials Project"}, "values": {"band_gap_eV": 0.52, "gap_type": "direct", "valence_top_at": "Γ", "conduction_bottom_at": "Γ", "least_direct_gap_eV": 0.52, "band_gap_with_spin_orbit_eV": 0.31, "least_direct_gap_with_spin_orbit_eV": 0.31}, "ground_state": {"method": "r²SCAN+rVV10", "program": "dft", "energy_above_hull_meV_per_atom": 0, "band_gap_eV": 0.17, "band_gap_with_spin_orbit_eV": 0.0, "magnetic_order": "none"}, "notes_on_the_results": {"notes": ["In so narrow a gap the coupling may have inverted the bands, which this calculation doesn't check.", "The remaining notes are on the crystal's structure and ground state.", "Spin–orbit coupling takes the ground state's density of states at the Fermi level from 0.00 to 0.03 per eV per atom."]}, "run_times": {"this_property": ["HSE06 single point with band energies, 6 runs (24 atoms, 24 k-points): from 30 s (bands at 2 k-points) to 1.8 min (bands at 6 k-points) on 32 vCPUs, summing to 5.6 min.", "HSE06 single point with band energies, 2 runs (24 atoms, 6 k-points): 28 s (bands at 3 k-points) and 28 s (bands at 4 k-points) on 16 vCPUs (AMD EPYC).", "HSE06 single point, 2 runs (24 atoms, 24 k-points): 33 to 55 s each on 32 vCPUs (Intel Xeon).", "HSE06 single point (24 atoms, 6 k-points): 17 s on 16 vCPUs (AMD EPYC).", "HSE06+SOC single point (24 atoms, 24 k-points): 13 min on 32 vCPUs (Intel Xeon).", "HSE06+SOC single point with band energies, 2 runs (24 atoms, 24 k-points, bands at 5 k-points): 15 min each on 16 vCPUs.", "Together these used 19 vCPU-hours."]}}